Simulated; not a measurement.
{"title": "A matched pair for the selective deposition of Ru: Ru(dmbd)(CO)₃, with EtOH as the inhibitor, on Cu(111) and on SiOCH", "precursor": "Ru(dmbd)(CO)₃ [tricarbonyl(2,3-dimethylbutadiene)ruthenium]", "inhibitor": "EtOH [ethanol]", "co-reactant": "H₂ [hydrogen]", "series": ["Selective deposition: each precursor, after EtOH [ethanol], on two surfaces. The first is bare Cu(111), and the second is methylated amorphous SiO₂ (a model of SiOCH), with 2.8 Si–CH₃ and 1.4 OH per nm²", "Selective deposition: Ru(dmbd)(CO)₃ [tricarbonyl(2,3-dimethylbutadiene)ruthenium], after each inhibitor, on two surfaces. The first is bare Cu(111), and the second is methylated amorphous SiO₂ (a model of SiOCH), with 2.8 Si–CH₃ and 1.4 OH per nm²"], "method": "Plane-wave PAW DFT, on periodic slabs. Learned potentials quenched any glass and proposed the poses and paths, and r²SCAN+rVV10 refined the lowest, so it gives the structures, bond lengths and charges. The other functionals' energies are single points on those structures, with hybrids only where the slab has a gap. A lower pose or path may exist, and only a few sorts of first reaction were searched. On a layer those were up to three sorts at what is left of the surface, and one attack on the inhibitor.", "known_errors": "Such calculations failed our test of whether they predict a measured selectivity. A kinetic rule, which we fixed beforehand, turned their energies into a call of growth on one surface, on the other, or with no selectivity. It was right for 22 of 50 published cases (44%), where always saying “no selectivity” is right for 25. Of the 25 selective cases it got 6 and had 3 backwards, and it called 9 of the other 25 selective. Where all the functionals agreed it was right for 19 of 38. On 24 further cases it got 11, as does that same guess. This tests the slabs, the energies and that rule together, and says nothing of any one energy's accuracy. The simpler comparisons of rates that are given here weren't tested themselves, and neither they nor the methods' agreement should be read as a forecast of whether or where a film grows. Each surface is one small, ideal patch, which is taken to stay as it is. A rate is that of the most reactive site that was found, however scarce, so a face with few such sites can seem as reactive as one with many. Steps, grain boundaries, dirt, later reactions, the precursor's decomposition in the gas and the growth of nuclei are left out, so a ratio of first steps' rates isn't a film's selectivity. This method's transition states missed our check against measurements: r²SCAN+rVV10 put 18 of 19, mostly of small molecules on silicon and metals, lower against the gas than experiments do, and was off by 0.38 eV on average (76% of their mean size, or 3.7 decades in a rate at 250 °C), and rev-vdW-DF2 by 0.30 eV (59%). A second check judged r²SCAN+rVV10's mean errors by pass marks that we fixed beforehand. Its measurements are mostly of small molecules, and its desorptions mostly of weakly bound ones, near 200 K. The 55 free-energy barriers to desorption from metals were 22% off, mostly too high, which passes, but is no better than guessing one value for all (rev-vdW-DF2 was 30% off, mostly too low, and misses). Without Au and Ag r²SCAN+rVV10's error is 32%, which would miss. The 31 on bare oxides and graphite were 18% off, which passes (rev-vdW-DF2 was 29% off, and misses). The 20 prefactors of desorption were 1.5 decades off, mostly too high, which only just passes, but is no better than guessing one value for all. The 16 free-energy barriers to a first reaction on metals were 26% off, mostly too low, which misses (rev-vdW-DF2 was 26% off, mostly too low, and misses). The 14 free-energy barriers to a layer's decomposition on metals were 51% off, mostly too high, which misses, and is no better than guessing one value for all (rev-vdW-DF2 was 50% off, and misses). The worst was four times too high, in a perfect layer that left its fragments no free site, and 3 more layers gave no value. The 10 chances that a precursor reacts at a collision were 4.2 decades off, too high in 8, which misses, and is no better than guessing one value for all (rev-vdW-DF2 was 4.0 decades off, too high in 8, and misses). About half of those references are our estimates from the dose that saturates a face, whereas the calculation is for its best site. The 12 chances that H₂ or CH₄ reacts at a collision with a metal were 1.6 decades off, too high in 12, which passes (rev-vdW-DF2 was 1.0 decades off, too high in 10, and passes). The 43 full layers' densities were 27% off, which misses. On metals the outcome was right for 42 of 43 molecules that react on heating, and 18 of 27 that leave whole, which misses. Another 5 of its slowest cases hadn't ended. No rate was checked for a precursor of Mo, Ru or Hf, on a native oxide, or for any precursor on a layer. The SiOCH slab may not be in its lowest form. ", "definitions": "Energies are electronic ones, in eV, with no zero-point term. A binding energy, a top and a reaction energy count from the surface and the molecule apart, and are negative where they lie lower. A reaction's top is its highest saddle, or what stands in for one, and its products may lie higher still. Its barrier is that top above the whole molecule's bound state, as it's given. No barrier was searched between that state and the gas or a path's start, so the desorption barrier is taken as the binding's size. A reaction's values are those of the site where its path was followed, and its product may lie lower at another. A table of the fastest reaction's rates takes each method's own fastest at each temperature. But on a layer each reaction's way in from the gas was followed too, and gives the top where it's the harder step. A layer's loss counts from the intact layer, with any co-reactant apart. It's that of one of the better-held molecules, so a weaker one may go sooner, and the last ones later. A method that has no value for it is given r²SCAN+rVV10's in the fates. Those and the uptakes are a freshly dosed layer's, before any co-reactant. A star marks what is bound to the surface, and ·H a molecule or ligand that has taken up a hydrogen.", "rates": {"about": "Rates are by transition-state theory, from each named method's energies on r²SCAN+rVV10's structures, with a value for each temperature. The spread is the range of the methods' logarithms. rev-vdW-DF2 and optB88-vdW are close kin, so their agreement shows little. Gases are ideal, with their translation, rigid rotation, symmetry number and spin. Calculated vibrations are r²SCAN+rVV10's harmonic ones, of the whole molecule and of the surface's light atoms that it engages. A small imaginary one counts as real, and any under 50 cm⁻¹ is raised to that. Estimated vibrations come from a rule of ours, which turns a gas's rigid motions into soft vibrations and is fitted to calculated ones, so their prefactors are only typical ones. On 919 calculated states, most of them outside that fit, it misses the free energy's thermal part by 12% on average (about 13-fold in a rate at 280 °C), and by far more with bulky ligands, so it's shifted to match a like calculated state where there is one. For a bulky precursor that is bonded or reacting on an insulator's layer, that shift instead comes from fits of ours to how tightly its structure is held, made on about 4,000 calculated states. With each face left out in turn, they miss those states' thermal part by 5% on average (about threefold in a rate at 250 °C). They're less sure in the most crowded states, and at a top that is no saddle. On a conductor's layer the same fits are used, and are less sure, since they were made on insulators. They're corrected there by half of their mean miss on the clean face, for that precursor or else for others. Every site is taken to cover 0.2 nm², to match the calculated one, to ignore its neighbours and to trap each molecule that strikes it while it's empty. Desorption follows from that by detailed balance. “At once” marks a constant over kT/h, about 10¹³ s⁻¹, where this theory fails and no spread is given. A reaction's rate is how fast an unreacted site is converted for good, if that were its only reaction. A product can fall back until its by-product leaves, or until a further step uses it up, which is assumed to take a second. Only the time that a site spends unreacted is counted, so a rate can exceed that step's. A layer's group that leaves as a molecule counts as lost only once it's in the gas. An H atom that splits off an arriving molecule on a metal is assumed not to return. The rate includes the wait for a molecule, so it can't exceed the collisions, and methods that all reach that limit may still differ on the barrier. Tunnelling, other conformers and a weakly bound molecule's free gliding are left out, so the spread isn't the whole error. These are single steps on an ideal face, and not rates of growth.", "celsius": [150, 250, 350], "pressures_Pa": {"precursor": 10, "inhibitor": 100, "co-reactant": 100}}, "surfaces": {"Cu(111)": {"is": "bare Cu(111)", "work_function_eV": {"r²SCAN+rVV10": 4.93}}, "SiOCH": {"is": "methylated amorphous SiO₂ (a model of SiOCH), with 2.8 Si–CH₃ and 1.4 OH per nm²", "note": "This is one patch of 1.5 nm² of one glass, whose sites differ from each other and from other patches'. It has strained small rings, and hollows about 5 Å deep. Its methyls are all on top, where a real low-k film also has them inside, and often pores.", "slab's_band_edges_from_the_vacuum_eV": {"r²SCAN+rVV10": {"highest_filled": -7.73, "lowest_empty": -1.43}, "HSE06-D3(BJ)": {"highest_filled": -8.57, "lowest_empty": -1.24}}}}, "precursor_on_the_clean_surfaces": {"SiOCH": {"cell": "1.45 nm², 109 atoms before the gas, 1×1 k-points and 540 eV", "whole_molecule": {"held_by": "1 hydrogen bond between its O and the face's H", "shortest_distances_Å": {"its O to the face's H": 2.14}, "bader_charge_of_the_bound_molecule_e": 0.0, "binding_energy_eV": {"r²SCAN+rVV10": -0.69, "rev-vdW-DF2": -0.59, "optB88-vdW": -0.89, "HSE06-D3(BJ)": -0.77, "ωB97M-V": -0.72, "spread": "0.30 eV (43%)"}, "vibrations": "calculated", "desorption": {"log10_rate_constant_per_second": {"r²SCAN+rVV10": [11.8, "at once", "at once"], "rev-vdW-DF2": [12.9, "at once", "at once"], "optB88-vdW": [9.3, 11.1, 12.3], "HSE06-D3(BJ)": [10.8, 12.3, "at once"], "ωB97M-V": [11.3, 12.7, "at once"], "spread": [3.6, null, null]}}}, "fastest_reaction_by_r²SCAN+rVV10_at_250_C": {"equation": "O–H* + Ru(dmbd)(CO)₃ → O–Ru(CO)₃(dmbd·H)*", "doubts": ["Some of these results are doubtful; see the notes after them."], "sort": "addition of the face's O–H to its dmbd ligand and its Ru", "lengths_at_its_top_Å": {"O–H, parting": 1.56, "H–C, forming": 1.22, "Ru–O, forming": 2.97}, "bader_charge_of_the_gas's_atoms_at_its_end_e": 0.7, "reaction_energy_eV": {"r²SCAN+rVV10": -0.7, "rev-vdW-DF2": -0.55, "optB88-vdW": -0.91, "HSE06-D3(BJ)": -0.66, "ωB97M-V": -0.73, "spread": "0.36 eV (51%)"}, "vibrations": "calculated", "log10_prefactor_per_second_at_250_C": 12.1, "notes_on_the_results": {"doubts": ["By r²SCAN+rVV10 at 250 °C its product mostly falls back, so its rate rests on the assumed further step, and would be higher if that is quicker.", "A path with a saddle 0.34 eV lower was passed over, for its poorer product or its other stages."]}}, "other_reactions": [{"equation": "Ru(dmbd)(CO)₃ → Ru(dmbd)(CO)₂* + CO", "r²SCAN+rVV10": {"reaction_energy_with_the_by_product_in_the_gas_eV": 1.06}}]}, "Cu(111)": "It isn't given here."}, "inhibitor_on_the_clean_surfaces": {"Cu(111)": {"cell": "0.88 nm², 64 atoms before the gas, 4×4 k-points and 540 eV", "whole_molecule": {"held_by": "1 bond between its O and the face's Cu", "shortest_distances_Å": {"its O to the face's Cu": 2.19}, "bader_charge_of_the_bound_molecule_e": 0.0, "binding_energy_eV": {"r²SCAN+rVV10": -0.65, "rev-vdW-DF2": -0.46, "optB88-vdW": -0.53, "spread": "0.19 eV (29%)"}, "vibrations": "calculated", "desorption": {"log10_prefactor_per_second_at_250_C": 15.9, "log10_rate_constant_per_second": {"r²SCAN+rVV10": [9.3, 10.6, 11.4], "rev-vdW-DF2": [11.5, 12.3, 12.9], "optB88-vdW": [10.6, 11.7, 12.3], "spread": [2.2, 1.7, 1.5]}}}, "fastest_reaction_by_r²SCAN+rVV10_at_250_C": {"equation": "EtOH → OEt* + H*, by O–H scission", "doubts": ["Some of these results are doubtful; see the notes after them."], "sort": "scission of its O–H bond", "lengths_at_its_top_Å": {"O–H, parting": 1.39}, "bader_charge_of_the_gas's_atoms_at_its_end_e": -0.89, "vibrations": "calculated", "log10_prefactor_per_second_at_250_C": 12.9, "notes_on_the_results": {"doubts": ["By r²SCAN+rVV10 at 250 °C its H could return within a second, so its rate holds only if that H is carried off.", "Its reaction energy is that of a lower form of the product, to which no way was calculated."]}}, "other_reactions": [{"equation": "EtOH → C₂H₅O* + H*, by C–H scission", "doubts": ["Some of these results are doubtful; see the notes after them."], "notes_on_the_results": {"doubts": ["Its reaction energy is that of a lower form of the product, to which no way was calculated."]}}]}, "SiOCH": {"cell": "1.45 nm², 109 atoms before the gas, 1×1 k-points and 540 eV", "whole_molecule": {"held_by": "1 hydrogen bond between its O and the face's H and 1 hydrogen bond between its H and the face's O", "shortest_distances_Å": {"its O to the face's H": 1.7, "its H to the face's O": 2.17}, "bader_charge_of_the_bound_molecule_e": 0.03, "binding_energy_eV": {"r²SCAN+rVV10": -0.77, "rev-vdW-DF2": -0.73, "optB88-vdW": -0.86, "HSE06-D3(BJ)": -0.78, "ωB97M-V": -0.77, "spread": "0.13 eV (17%)"}, "vibrations": "calculated", "desorption": {"log10_prefactor_per_second_at_250_C": 16.5, "log10_rate_constant_per_second": {"r²SCAN+rVV10": [8.6, 10.2, 11.2], "rev-vdW-DF2": [9.2, 10.6, 11.5], "optB88-vdW": [7.6, 9.3, 10.4], "HSE06-D3(BJ)": [8.6, 10.1, 11.1], "ωB97M-V": [8.6, 10.2, 11.2], "spread": [1.6, 1.3, 1.1]}}}, "fastest_reaction_by_r²SCAN+rVV10_at_250_C": {"equation": "OH* + EtOH → OEt* + H₂O", "sort": "condensation of its O–H with the face's O–H group", "lengths_at_its_top_Å": {"O–H, parting": 1.13, "Si–O, parting": 1.86, "H–O, forming": 1.32, "Si–O, forming": 1.79}, "reaction_energy_with_the_by_product_in_the_gas_eV": {"r²SCAN+rVV10": -0.18, "rev-vdW-DF2": -0.18, "optB88-vdW": -0.26, "HSE06-D3(BJ)": -0.2, "ωB97M-V": -0.22, "spread": "0.08 eV (44%)"}, "desorption_barrier_of_the_by_product_eV": {"r²SCAN+rVV10": 0.34, "rev-vdW-DF2": 0.3, "optB88-vdW": 0.35, "HSE06-D3(BJ)": 0.31, "ωB97M-V": 0.31, "spread": "0.05 eV (15%)"}, "vibrations": "calculated and estimated", "log10_prefactor_per_second_at_250_C": 11.6}, "other_reactions": [{"equation": "EtOH → OEt* + H*, by O–H scission, opening one of the face's Si–O bonds", "notes_on_the_results": {"doubts": ["At 250 °C its product mostly falls back."]}}]}}, "inhibitor_layers": {"Cu(111)": {"form": "a layer of C₂H₅O from EtOH, held by O–Cu bonds (EtOH → C₂H₅O* + ½ H₂)", "molecules_in_the_cell": 7, "height_Å": 4.3, "bonds_to_the_face": {"O–Cu": {"for_each_molecule": 3.0, "mean_Å": 2.03}}, "share_of_the_face_hidden_from_above": 0.85, "widest_opening_from_above_Å": 1.5, "widest_opening_with_one_missing_Å": 2.9, "energy_of_adding_the_first_eV": {"r²SCAN+rVV10": -0.61, "rev-vdW-DF2": -0.32, "optB88-vdW": -0.41, "spread": "0.29 eV (48%)"}, "loss_by_heat": {"equation": "C₂H₅O* → C₂H₄O + H*", "reaction_energy_with_the_by_product_in_the_gas_eV": {"r²SCAN+rVV10": 1.18, "rev-vdW-DF2": 0.93, "optB88-vdW": 1.08, "spread": "0.25 eV (21%)"}, "vibrations": "calculated", "log10_rate_per_molecule_per_second": {"r²SCAN+rVV10": [2.8, 4.9, 6.3], "rev-vdW-DF2": [3.7, 5.6, 6.9], "optB88-vdW": [3.3, 5.3, 6.6], "spread": [0.9, 0.7, 0.6]}}, "loss_by_H₂": {"equation": "C₂H₅O* + H₂ → EtOH + H*", "reaction_energy_with_the_by_product_in_the_gas_eV": {"r²SCAN+rVV10": 0.17, "rev-vdW-DF2": 0.05, "optB88-vdW": 0.25, "spread": "0.20 eV (118%)"}, "vibrations": "calculated", "log10_rate_per_molecule_per_second": {"r²SCAN+rVV10": [-1.4, -0.4, 0.3], "rev-vdW-DF2": [-1.9, -0.8, -0.1], "optB88-vdW": [-2.5, -1.3, -0.5], "spread": [1.1, 0.9, 0.8]}}}, "SiOCH": {"doubts": ["Some of these results are doubtful; see the notes after them."], "height_Å": 2.4, "bonds_to_the_face": {"O–Si": {"for_each_molecule": 1.0, "mean_Å": 1.63}}, "hydrogen_bonds": {"the face's O–H to its O": {"for_each_molecule": 0.4, "mean_Å": 1.77}}, "share_of_the_face_hidden_from_above": 0.6, "widest_opening_from_above_Å": 4.0, "widest_opening_with_one_missing_Å": 4.1, "face's_protons_left_in_the_cell": {"O–H": 7}, "energy_of_adding_the_first_eV": {"r²SCAN+rVV10": -1.29, "rev-vdW-DF2": -1.25, "optB88-vdW": -1.39, "HSE06-D3(BJ)": -1.29, "ωB97M-V": -1.29, "spread": "0.14 eV (11%)"}, "notes_on_the_results": {"doubts": ["By r²SCAN+rVV10 this form wouldn't be taken up in 100 s at 100 Pa and then stay for a second, between 100 and 300 °C, so the layer may not form.", "Its first molecule's energy is -1.29 eV in r²SCAN+rVV10, where the separate calculation of its reactions on the clean face gave -0.85, at another site or in another pose or cell."]}}}, "precursor_on_a_full_layer": {"Cu(111)": {"note": "These take the layer as given, though r²SCAN+rVV10 doesn't show it to stay at 150 or 250 or 350 °C.", "cell": "1.48 nm², with 164 atoms in the slab and its layer, 2×2 k-points and a cutoff of 540 eV", "not_searched": ["No attack on the inhibitor was searched, since none of the usual sorts suits it and this precursor.", "The products of scission of its Ru–dmbd bond didn't keep their bonds as DFT relaxed them."], "whole_molecule": {"held_by": "no bond or hydrogen bond, going by distances", "shortest_distances_Å": {"its C to an inhibitor's H": 2.66}, "height_of_its_Ru_above_the_undisturbed_layer's_highest_heavy_atom_Å": 3.3, "bader_charge_of_the_bound_molecule_e": -0.02, "binding_energy_eV": {"r²SCAN+rVV10": -0.48, "rev-vdW-DF2": -0.39, "optB88-vdW": -0.63, "spread": "0.24 eV (50%)"}, "vibrations": "estimated", "desorption": {"log10_rate_constant_per_second": {"r²SCAN+rVV10": ["at once", "at once", "at once"], "rev-vdW-DF2": ["at once", "at once", "at once"], "optB88-vdW": [12.2, "at once", "at once"]}}}, "fastest_reaction_by_r²SCAN+rVV10_at_250_C": {"equation": "Ru(dmbd)(CO)₃ → Ru(dmbd)(CO)₂* + CO*", "doubts": ["Some of these results are doubtful; see the notes after them."], "sort": "scission of its Ru–CO bond", "lengths_at_its_top_Å": {"Ru–C, parting": 2.4}, "reaction_energy_eV": {"r²SCAN+rVV10": 0.49, "rev-vdW-DF2": 0.94, "optB88-vdW": 0.64, "spread": "0.45 eV (92%)"}, "vibrations": "estimated", "log10_prefactor_per_second_at_250_C": 12.1, "notes_on_the_results": {"doubts": ["By r²SCAN+rVV10 at 250 °C its product mostly falls back, so its rate rests on the assumed further step, and would be higher if that is quicker.", "Its saddle wasn't followed down to the reactants and the products.", "Its saddle comes from an annealed start. The first start gave only a constrained structure, which lay at about its product's level or under it. A lower saddle may exist.", "The search moved inhibitors by up to 2.6 Å across the face, and the energies include that. No barrier to those moves was calculated, so the layer may block more than this shows."]}}}, "SiOCH": "It wasn't calculated, since this layer isn't shown to stay at any of these temperatures, by any of the methods."}, "precursor_on_a_layer_with_one_molecule_missing": {"Cu(111)": {"note": "These take the layer as given, though r²SCAN+rVV10 doesn't show it to stay at 150 or 250 or 350 °C.", "cell": "1.48 nm², with 156 atoms in the slab and its layer, 2×2 k-points and a cutoff of 540 eV", "not_searched": ["No attack on the inhibitor was searched, since none of the usual sorts suits it and this precursor."], "whole_molecule": {"held_by": "no bond or hydrogen bond, going by distances", "shortest_distances_Å": {"its H to the face's Cu": 2.91}, "height_of_its_Ru_above_the_undisturbed_layer's_highest_heavy_atom_Å": 3.0, "bader_charge_of_the_bound_molecule_e": -0.06, "binding_energy_eV": {"r²SCAN+rVV10": -0.73, "rev-vdW-DF2": -0.54, "optB88-vdW": -0.83, "spread": "0.29 eV (40%)"}, "vibrations": "estimated", "desorption": {"log10_prefactor_per_second_at_250_C": 18.4, "log10_rate_constant_per_second": {"r²SCAN+rVV10": [11.1, 12.5, "at once"], "rev-vdW-DF2": ["at once", "at once", "at once"], "optB88-vdW": [9.8, 11.5, 12.6]}}}, "other_reactions": [{"equation": "Ru(dmbd)(CO)₃ → Ru(dmbd)(CO)₂* + CO*", "doubts": ["Some of these results are doubtful; see the notes after them."], "r²SCAN+rVV10": {"reaction_energy_eV": -0.32}, "notes_on_the_results": {"doubts": ["At 250 °C its product mostly falls back.", "Its saddle wasn't followed down to the reactants and the products.", "The search moved inhibitors by up to 2.6 Å across the face, and the energies include that. No barrier to those moves was calculated, so the layer may block more than this shows."]}}]}, "SiOCH": "It wasn't calculated, since this layer isn't shown to stay at any of these temperatures, by any of the methods."}, "comparison": {"about": "These are calculated steps on ideal slabs, and no forecast of whether or where a film grows, even where the methods agree. A rule that we built on such steps called 22 of 50 published cases of selective deposition rightly (44%), where always saying “no selectivity” gets 25. What follows comes from the same states as the rates above. The precursor's uptake is how often an empty site gains it for at least a second. Where the bound molecule stays that long, every collision is assumed to count, less any that a calculated saddle before that state turns back. Otherwise it's the collisions times the chance of its likeliest reaction that leaves its central atom there. It has a range where a product can fall back or carry that atom off, or where the whole molecule, if it ignored its neighbours, would fill most sites but leaves within a second, as the further step that uses that state up takes a second or no time. Where r²SCAN+rVV10 has a by-product leave within that second, its calculated exit is the further step, and gives no range. By our own criterion the inhibitor stays where a lone molecule takes the layer's form within 100 s at 100 Pa, and then can't return to the gas within a second. A form that loses an H to a metal, or an acidic one to a bare metallic nitride's N or a metal's adsorbed O (whose hop to the metal is assumed), stays instead unless it's over 0.2 eV uphill in free energy, with that H adsorbed or gone as H₂ at 0.1 Pa, and always where we lack the H's energy. The layer is then taken to be complete, unless heat removes one of its molecules, or takes one over the top of a scission on a metal (other than a β hydrogen's), within a second, which may only thin it, and the precursor then has no rate. Nor has it where a form that wouldn't last crosses such a top, or loses one of two fragments other than H, sooner than it returns to the gas. Otherwise, where no form stays the surface is taken to be clean, though a few molecules may still break there, and where only another form does, whose layer wasn't calculated, the precursor has no rate. A layer is full by our own cut-off on what a further molecule gains, and a missing molecule's site is as it was before the inhibitor came. Further bonds, cross-links and reactions of a molecule's leftover ligands are left out, and only a few sorts of loss were searched. A form that has given off a by-product is assumed not to return, though on a hydroxylated oxide it might, by taking a neighbouring OH's proton.", "the_inhibitor's_fate": {"Cu(111)": {"r²SCAN+rVV10": ["reacts too slowly to stay", "thins or decomposes", "thins or decomposes"], "rev-vdW-DF2": ["reacts too slowly to stay", "doesn't stay", "doesn't stay"], "optB88-vdW": ["reacts too slowly to stay", "reacts too slowly to stay", "doesn't stay"]}, "SiOCH": {"r²SCAN+rVV10": ["has no known fate (its layer's energies and a lone molecule's disagree)", "has no known fate (its layer's energies and a lone molecule's disagree)", "doesn't stay"], "rev-vdW-DF2": ["doesn't stay by the paths that were found", "has no known fate (its layer's energies and a lone molecule's disagree)", "doesn't stay"], "optB88-vdW": ["has no known fate (its layer's energies and a lone molecule's disagree)", "has no known fate (its layer's energies and a lone molecule's disagree)", "doesn't stay"], "HSE06-D3(BJ)": ["has no known fate (its layer's energies and a lone molecule's disagree)", "has no known fate (its layer's energies and a lone molecule's disagree)", "doesn't stay"], "ωB97M-V": ["has no known fate (its layer's energies and a lone molecule's disagree)", "has no known fate (its layer's energies and a lone molecule's disagree)", "doesn't stay"]}}, "at_250_C": {"the inhibitor": "By r²SCAN+rVV10, on Cu(111) the inhibitor thins or decomposes, and on SiOCH it has no known fate (its layer's energies and a lone molecule's disagree). On Cu(111) the layer's form lasts only if the H that it loses is carried off. On Cu(111) heat removes a better-held molecule of the layer in about 10^-5 s (C₂H₅O* → C₂H₄O + H*, +1.2 eV). What that leaves can differ from the calculated gap. On Cu(111) H₂ removes a better-held molecule of the layer in about 10^0 s (C₂H₅O* + H₂ → EtOH + H*, +0.2 eV). What that leaves can differ from the calculated gap. On SiOCH the inhibitor would react in about 10^4.2 s, so a longer dose or a slightly lower barrier would leave some of it. By rev-vdW-DF2, on Cu(111) it doesn't stay. By optB88-vdW, on Cu(111) it reacts too slowly to stay."}}}